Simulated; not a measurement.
{"material": "amorphous Fe₇₂Zr₁₃P₉Co₆", "nominal_atomic_percent": {"Co": 6.0, "Fe": 72.0, "P": 9.0, "Zr": 13.0}, "how_its_cells_were_made": "The learned potential PET-OMat-S 1.0 cooled 4 melts of about 100 atoms (starting temperature 1900 to 2000 K) at 21 to 22 K/ps, with its pressure corrected to DFT's, to 45% of their starting temperature, and then to 300 K in a few ps. VASP, in r²SCAN at one k-point, with collinear spin from a ferromagnetic start, then relaxed each glass's atoms and volume at 0 K. So fast a quench leaves more disorder than a real glass has, and the composition may really crystallise or unmix.", "cell": "Number 1 of 4. One cell's values scatter about the glass's.", "atoms_in_the_cell": {"Co": 6, "Fe": 70, "P": 8, "Zr": 13}, "structure": {"method": "A learned potential's quench, relaxed in r²SCAN by VASP.", "cubic_cell_side_angstrom": 10.904, "positions_angstrom": {"Co": [[5.93, 5.43, 7.46], [9.19, 8.68, 9.28], [6.37, 2.92, 0.53], [6.04, 0.43, 10.66], [8.7, 7.28, 3.54], [5.94, 7.11, 0.4]], "Fe": [[9.8, 1.18, 3.54], [3.37, 5.0, 7.93], [2.93, 10.69, 0.41], [4.97, 2.04, 4.74], [2.64, 3.87, 1.2], [9.4, 5.53, 10.04], [6.65, 0.94, 6.09], [5.59, 1.25, 2.2], [8.25, 2.18, 7.65], [2.94, 9.19, 7.49], [9.45, 5.02, 4.37], [4.0, 0.31, 6.48], [1.8, 7.01, 8.23], [4.11, 10.27, 2.55], [7.61, 10.55, 8.08], [4.17, 1.99, 10.88], [3.21, 1.6, 2.13], [0.08, 9.82, 0.03], [2.37, 5.8, 10.21], [1.61, 6.34, 1.53], [6.7, 3.46, 6.32], [2.56, 8.52, 2.03], [3.39, 9.14, 4.99], [9.94, 3.09, 9.4], [10.07, 1.46, 0.7], [0.16, 6.84, 3.91], [9.84, 9.43, 4.37], [2.75, 3.12, 3.84], [7.42, 5.53, 2.56], [0.64, 9.14, 8.48], [0.34, 4.21, 0.41], [2.41, 8.68, 10.06], [0.22, 7.18, 10.46], [5.61, 9.6, 7.11], [9.46, 7.14, 5.76], [7.28, 6.5, 9.27], [4.53, 10.34, 9.17], [7.61, 0.37, 3.89], [6.54, 9.98, 1.61], [6.69, 9.0, 9.72], [10.25, 7.0, 8.03], [8.7, 3.57, 0.58], [10.77, 2.55, 7.04], [7.52, 7.76, 7.39], [0.95, 4.71, 3.14], [4.69, 9.15, 0.4], [0.94, 8.06, 6.18], [10.9, 8.25, 1.95], [0.4, 2.76, 4.63], [3.35, 6.96, 6.38], [9.15, 0.5, 6.01], [9.95, 5.78, 1.81], [7.21, 6.06, 5.15], [2.45, 3.41, 9.82], [2.73, 2.35, 6.03], [9.71, 3.43, 2.66], [4.83, 3.56, 2.35], [7.89, 1.71, 9.95], [8.44, 10.45, 10.74], [2.6, 6.96, 4.09], [9.65, 9.25, 6.95], [7.34, 3.97, 9.24], [5.54, 10.19, 4.46], [9.02, 2.8, 5.36], [9.26, 10.17, 2.1], [0.56, 4.93, 8.79], [7.6, 9.33, 5.63], [5.48, 7.68, 5.7], [7.89, 1.32, 1.55], [1.47, 1.68, 0.2]], "P": [[3.11, 0.68, 4.34], [1.21, 8.82, 4.02], [1.82, 3.28, 7.76], [7.35, 5.38, 0.31], [3.7, 7.13, 0.51], [7.49, 9.03, 3.35], [0.88, 2.56, 2.26], [3.32, 5.19, 2.95]], "Zr": [[1.06, 5.18, 5.99], [0.99, 10.89, 5.87], [4.54, 4.78, 5.25], [5.28, 7.48, 2.93], [2.27, 0.74, 8.74], [8.41, 7.86, 0.82], [4.85, 4.79, 10.44], [1.1, 10.88, 2.54], [5.27, 2.16, 8.23], [7.19, 3.14, 3.58], [10.11, 0.47, 8.78], [4.64, 7.44, 8.77], [8.88, 4.88, 7.27]]}}, "density": {"method": "The volume that VASP's r²SCAN gave after the learned potential's quench.", "known_error": "Against 31 measured amorphous metals it was 3% high on average, and its root-mean-square error in a change was 9%.", "g_per_cm3": 7.3}}